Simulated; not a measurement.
{"formula": "Ca4AuSnN2", "space_group": "Amm2", "property": "electric field gradients and quadrupole couplings", "method": {"name": "r²SCAN", "program": "dft", "known_error": "These runs use's own PAW data, which differ from the ground state's."}, "notes": ["The gradients are for atoms at rest. Vzz is the tensor's principal value of largest size. A coupling is the size of eQVzz/h, for the isotope's tabulated quadrupole moment Q (Stone, IAEA, INDC(NDS)-0833, 2021). A site's number counts its element's sites in the structure's order.", "Spin–orbit coupling is left out, which can move the gradients at and beside Au and Sn. In our tests it moved some heavy elements' by next to nothing, and Bi's in Bi₂Se₃ by over half."], "caution": "Some of these results are doubtful; see the notes after them.", "structure": {"cell": {"a": 4.931, "b": 3.543, "c": 19.208}, "sites": [["Ca", "2a", 0, 0, 0], ["Ca", "2a", 0, 0, 0.1676], ["Ca", "2b", 0.5, 0, 0.3959], ["Ca", "2b", 0.5, 0, 0.5648], ["Au", "2a", 0, 0, 0.8105], ["Sn", "2b", 0.5, 0, 0.7498], ["N", "2a", 0, 0, 0.5843], ["N", "2b", 0.5, 0, 0.9785]], "relaxed_in": "r²SCAN", "starting_structure": "a calculated one from the Open Quantum Materials Database"}, "values": {"sites": {"Ca1": {"Vzz_1e21_V_per_m2": -4.2, "asymmetry": 0.19, "isotope": "43Ca", "quadrupole_coupling_size_MHz": 4.15, "highest_NQR_line_MHz": 0.886}, "Ca2": {"Vzz_1e21_V_per_m2": 5.21, "asymmetry": 0.43, "isotope": "43Ca", "quadrupole_coupling_size_MHz": 5.14, "highest_NQR_line_MHz": 1.08}, "Ca3": {"Vzz_1e21_V_per_m2": 6.71, "asymmetry": 0.3, "isotope": "43Ca", "quadrupole_coupling_size_MHz": 6.62, "highest_NQR_line_MHz": 1.4}, "Ca4": {"Vzz_1e21_V_per_m2": -4.31, "asymmetry": 0.15, "isotope": "43Ca", "quadrupole_coupling_size_MHz": 4.25, "highest_NQR_line_MHz": 0.91}, "Au": {"Vzz_1e21_V_per_m2": -43.2, "asymmetry": 0.09, "Vzz_axis": "along a", "isotope": "197Au", "quadrupole_coupling_size_MHz": 571, "highest_NQR_line_MHz": 286}, "Sn": {"Vzz_1e21_V_per_m2": 20.6, "asymmetry": 0.4}, "N1": {"Vzz_1e21_V_per_m2": -0.94, "asymmetry": 0.99, "isotope": "14N", "quadrupole_coupling_size_MHz": 0.465, "highest_NQR_line_MHz": 0.464}, "N2": {"Vzz_1e21_V_per_m2": 1.56, "asymmetry": 0.87, "isotope": "14N", "quadrupole_coupling_size_MHz": 0.772, "highest_NQR_line_MHz": 0.746}}}, "ground_state": {"method": "r²SCAN", "program": "dft", "energy_above_hull_meV_per_atom": 37, "magnetic_order": "none"}, "notes_on_the_results": {"notes": ["By Löwdin's projections in the DFT code, Au's d orbitals hold 9.72 electrons, and dxy + dx²−y² − (dxz + dyz)/2 − dz² is +0.09, with z along the axis of Vzz. These counts move charge from anions to cations, so they compare only between sites with like neighbours, and to about 0.03 electron. A positive imbalance makes Vzz more positive, but uneven p orbitals, which aren't counted, often outweigh it.", "The gradient at Au is less sure than the known error says. Those of linear gold(I) were 11 to 38% too small, and those of square-planar gold(III) up to 1.9 mm/s off, most of all where the measured one is near zero.", "At Ca1, Ca2, Ca3, Ca4, Sn, N1 and N2, a coarser mesh of k-points may change the gradient by up to a quarter, or by 0.04 × 10²¹ V/m² where it is small.", "Where the asymmetry is near 1, Vzz's sign and axis say little."]}, "run_times": {"this_property": ["r²SCAN single point with electric field gradients (8 atoms, 2,688 k-points): 91 s on 4 vCPUs (Intel Xeon).", "r²SCAN single point with electric field gradients on a coarser k-mesh as a check (8 atoms, 1,188 k-points): 2.3 min on 4 vCPUs (Intel Xeon).", "r²SCAN single point (8 atoms, 560 k-points): 36 s on 4 vCPUs (AMD EPYC).", "Together these used 18 vCPU-minutes."]}}